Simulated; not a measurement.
{"title": "Selective deposition: H₂ [hydrogen] on what Ru(C₆H₆)(chd) [(benzene)(1,3-cyclohexadiene)ruthenium] leaves on amorphous TiO₂ with 4.1 OH per nm²", "notation": "A star marks what is bound to the surface. ·H marks a molecule or ligand that has taken up a hydrogen. C₆H₆ is benzene and chd is 1,3-cyclohexadiene. ·H₂ marks one that has taken up two. Where an atom is called the face's, it may be the fragment's.", "series": [{"series": "Selective deposition: H₂ [hydrogen] on what Ru(C₆H₆)(chd) [(benzene)(1,3-cyclohexadiene)ruthenium] leaves on each surface", "what_changes": "the surface"}, {"series": "Selective deposition: H₂ [hydrogen] on what each precursor leaves on amorphous TiO₂ with 4.1 OH per nm²", "what_changes": "the precursor"}, {"series": "Selective deposition: each co-reactant on what Ru(C₆H₆)(chd) [(benzene)(1,3-cyclohexadiene)ruthenium] leaves on amorphous TiO₂ with 4.1 OH per nm²", "what_changes": "the co-reactant"}], "method": {"slab": "The slab is a free film of fixed area, which a learned potential quenched from the melt and r²SCAN+rVV10 relaxed. Its lower part is held, and its back is bare. r²SCAN+rVV10 chose the places of three split water molecules on top, and found none of the potential's annealed forms lower. It carries the product of the fastest first reaction that was found, O–H* + Ru(C₆H₆)(chd) → O–Ru(C₆H₆)(chd·H)*. For this record DFT relaxed all but the 47 held atoms of the slab's 144 (RuTi₃₆C₁₂H₂₀O₇₅), in a periodic cell of 13.00 by 13.00 Å at 120° (1.46 nm²) that is 30 Å high.", "dft": "Plane-wave PAW DFT, with a cutoff of 540 eV (around which the plane waves fade out), the Γ point alone, Gaussian smearing of 0.01 eV and a dipole correction. Each gas is one molecule in a box, at the same cutoff. Structures were converged on r²SCAN+rVV10's own forces, to 0.03 eV/Å unless a doubt says otherwise, by our optimiser, in which a learned potential only chooses the next point. Each energy is then a single point with a search for lower electronic states, magnetic ones included. The values in HSE06-D3(BJ), optB88-vdW and rev-vdW-DF2 are such single points on r²SCAN+rVV10's structures, and not those methods' own minima or saddles. ωB97M-V was run only where r²SCAN+rVV10 gives the slab a gap of over 1.2 eV in all the states concerned.", "search_for_poses": "The bound state is the lowest unreacted one that the searches for reactions met, so only places near the reacting sites were tried.", "search_for_reactions": "The sorts of reaction were chosen by rule, from the molecule's groups and the face's sites. Each was searched with the potential PET-MAD (PET-MAD-S 1.6, learned from r²SCAN without spin), with D3(BJ) added, from many docked starts at a few sites of each kind, by climbing from half-made bonds and by driving them. A second search with a learned potential proposed further paths. DFT followed the likeliest paths of the likeliest sorts, going by their tops and by how firmly their products are held. A product is its own path's, and a lower one may lie at another site. A saddle has a negative curvature in DFT, and was followed down on both sides. No barrier was searched for between the gas, the bound state and a path's own start. A lower path, or another reaction altogether, may exist.", "warnings": "The optimiser's points go through the program's interface for dynamics, which can warn of a trajectory's energy whenever the search jumps to an unrelated structure. A real change of electronic state at a given structure shows against its single point, and is then listed as a doubt.", "states": "All of these are r²SCAN+rVV10's, unless a key names another method. An atom's number is its place in the cell, and a bonded neighbour is any atom within about 1.3 times the sum of the covalent radii, which at a saddle can be a mere contact. Energies count from the surface before the step, with any arriving gas far away. An imaginary wavenumber is from DFT's curvature along a direction that the optimiser's model gave, so its size is a lower limit. A slab's gap and edges are those of the whole thin slab at its k-points, surface states and underside included, so they aren't the material's own. Where a molecule has no bound empty level, its LUMO is a state of its box. The dipole is the whole cell's, and is positive where its positive end is on top. Lists of vibrations hold the other atoms still, and so can give a smaller imaginary one. Positions are those of the molecule and the atoms that hold it, with the vacuum along +z."}, "known_errors": ["This method's transition states missed our check against measurements: r²SCAN+rVV10 put 18 of 19, mostly of small molecules on silicon and metals, lower against the gas than experiments do, and was off by 0.38 eV on average (76% of their mean size, or 3.7 decades in a rate at 250 °C), and rev-vdW-DF2 by 0.30 eV (59%). A second check judged r²SCAN+rVV10's mean errors by pass marks that we fixed beforehand. Its measurements are mostly of small molecules, and its desorptions mostly of weakly bound ones, near 200 K. The 55 free-energy barriers to desorption from metals were 22% off, mostly too high, which passes, but is no better than guessing one value for all (rev-vdW-DF2 was 30% off, mostly too low, and misses). Without Au and Ag r²SCAN+rVV10's error is 32%, which would miss. The 31 on bare oxides and graphite were 18% off, which passes (rev-vdW-DF2 was 29% off, and misses). The 20 prefactors of desorption were 1.5 decades off, mostly too high, which only just passes, but is no better than guessing one value for all. The 16 free-energy barriers to a first reaction on metals were 26% off, mostly too low, which misses (rev-vdW-DF2 was 26% off, mostly too low, and misses). The 14 free-energy barriers to a layer's decomposition on metals were 51% off, mostly too high, which misses, and is no better than guessing one value for all (rev-vdW-DF2 was 50% off, and misses). The worst was four times too high, in a perfect layer that left its fragments no free site, and 3 more layers gave no value. The 10 chances that a precursor reacts at a collision were 4.2 decades off, too high in 8, which misses, and is no better than guessing one value for all (rev-vdW-DF2 was 4.0 decades off, too high in 8, and misses). About half of those references are our estimates from the dose that saturates a face, whereas the calculation is for its best site. The 12 chances that H₂ or CH₄ reacts at a collision with a metal were 1.6 decades off, too high in 12, which passes (rev-vdW-DF2 was 1.0 decades off, too high in 10, and passes). The 43 full layers' densities were 27% off, which misses. On metals the outcome was right for 42 of 43 molecules that react on heating, and 18 of 27 that leave whole, which misses. Another 5 of its slowest cases hadn't ended. No rate was checked for a precursor of Mo, Ru or Hf, on a native oxide, or for any precursor on a layer.", "In r²SCAN+rVV10, 39 bound states moved by 0.02 eV on average (1% of the binding), and by 0.2 eV at most. The tops of 34 fastest reactions moved by 0.11 eV (11% of the barrier): four were lower by 0.1 to 0.5 eV, and three were higher, the worst by 0.8 and 1.2 eV. Once a slower reaction's top fell by 0.5 eV, which made it the fastest. Both searches share their potentials and their rules for sites, so they can miss the same path.", "Outside the rates, energies are electronic ones, extrapolated to no smearing, with no zero-point, thermal or entropy terms and no spin–orbit coupling. They hold for this slab and coverage, and the slab's size wasn't varied for this case.", "The face is one ideal slab, without steps, defects or impurities other than any that its description names, and it carries one such molecule in each cell.", "These are calculated steps on ideal slabs, and no forecast of whether or where a film grows, even where the methods agree. A rule that we built on such steps called 22 of 50 published cases of selective deposition rightly (44%), where always saying “no selectivity” gets 25."], "binding": {"value": {"quantity": "adsorption energy, which is negative where it binds. With its sign turned it's the barrier to desorption, if none lies in the way of adsorption", "eV": {"r²SCAN+rVV10": -0.1, "HSE06-D3(BJ)": -0.12, "optB88-vdW": -0.13, "rev-vdW-DF2": -0.09}, "agreement": "The slab's 4 methods with dispersion agree on the sign, and span 0.04 eV, about a value near zero."}, "held_by": "no bond or hydrogen bond, going by distances", "shortest_distances_Å": {"its H to the face's Ti": 3.41}, "states": {"the surface alone": {"bonded_neighbours_Å": {"Ti43": "O71 1.74, O93 1.86, O6 1.94, O35 1.99, O41 2.00"}, "bader_charges_e": {"Ti43": 2.29}, "gap_eV": {"r²SCAN+rVV10": 1.32, "HSE06-D3(BJ)": 2.21}, "band_edges_from_the_vacuum_eV": {"r²SCAN+rVV10": {"highest_filled": -5.05, "lowest_empty": -3.73}, "HSE06-D3(BJ)": {"highest_filled": -5.51, "lowest_empty": -3.3}}, "dipole_e_Å": 1.0}, "the free molecule": {"bonded_neighbours_Å": {"H145": "H146 0.74", "H146": "H145 0.74"}, "bader_charges_e": {"H145": 0.0, "H146": 0.0}, "homo_lumo_gap_eV": {"r²SCAN+rVV10": 10.91, "HSE06-D3(BJ)": 11.49}}, "the bound molecule": {"bonded_neighbours_Å": {"Ti43": "O71 1.75, O93 1.86, O6 1.94, O35 1.98, O41 2.00", "H145": "H146 0.75", "H146": "H145 0.75"}, "bader_charges_e": {"Ti43": 2.29, "H145": 0.0, "H146": 0.0, "sum over the atoms from the gas": 0.0}, "gap_eV": {"r²SCAN+rVV10": 1.32, "HSE06-D3(BJ)": 2.22}, "dipole_e_Å": 0.99}}, "vibrations": {"method": "r²SCAN+rVV10, harmonic, with imaginary wavenumbers written as negative", "moving_atoms": "H2", "zero_point_energy_less_the_reactants_eV": 0.06, "wavenumbers_per_cm": [4368, 282, 265, 189, 121, 111]}, "positions_Å": "O6 -2.23 4.74 13.80; O35 -3.79 8.18 14.07; O41 -2.45 6.77 12.54; Ti43 -2.93 6.43 14.45; O71 -1.67 6.85 15.57; O93 -4.49 5.60 15.03; H145 -4.26 7.19 17.57; H146 -3.57 7.45 17.65"}, "reactions": [{"sort": "transfer of its hydrogen to the fragment's chd·H", "equation": "Ru(C₆H₆)(chd·H)* + H₂ → RuH(C₆H₆)* + chd·H₂", "reacting_bonds": {"where_the_path's_search_began": "with its hydrogen going to a CH bonded to two C and one Ru", "bonds_to_form": ["H146–C134", "Ru118–H145"], "bonds_to_break": ["H145–H146"], "bonds_free_to_break_or_stay": ["Ru118–C134"]}, "outcome": "Two saddles were found on the path.", "values": [{"quantity": "barrier, from the bound molecule to the highest saddle", "eV": {"r²SCAN+rVV10": 1.09, "HSE06-D3(BJ)": 1.08, "optB88-vdW": 1.08, "rev-vdW-DF2": 1.11}, "agreement": "The slab's 4 methods with dispersion span 0.03 eV, or 3% of r²SCAN+rVV10's value."}, {"quantity": "energy of the highest saddle, from the reactants apart", "eV": {"r²SCAN+rVV10": 0.99, "HSE06-D3(BJ)": 0.96, "optB88-vdW": 0.95, "rev-vdW-DF2": 1.02}, "agreement": "The slab's 4 methods with dispersion agree on the sign, and span 0.07 eV, or 7% of r²SCAN+rVV10's value."}, {"quantity": "reaction energy with all the products on the surface, from the reactants apart", "eV": {"r²SCAN+rVV10": 0.44, "HSE06-D3(BJ)": 0.23, "optB88-vdW": 0.4, "rev-vdW-DF2": 0.49}, "agreement": "The slab's 4 methods with dispersion agree on the sign, and span 0.26 eV, or 59% of r²SCAN+rVV10's value."}, {"quantity": "reaction energy with the by-product in the gas, from the reactants apart", "eV": {"r²SCAN+rVV10": 1.07, "HSE06-D3(BJ)": 0.93, "optB88-vdW": 1.1, "rev-vdW-DF2": 1.03}, "agreement": "The slab's 4 methods with dispersion agree on the sign, and span 0.17 eV, or 16% of r²SCAN+rVV10's value."}, {"quantity": "desorption energy of the by-product, which includes the surface's relaxation afterwards, with no barrier searched for", "eV": {"r²SCAN+rVV10": 0.62, "HSE06-D3(BJ)": 0.7, "optB88-vdW": 0.7, "rev-vdW-DF2": 0.54}, "agreement": "The slab's 4 methods with dispersion agree on the sign, and span 0.16 eV, or 26% of r²SCAN+rVV10's value."}], "notes": ["Where two minima follow each other on the path, the saddle between them wasn't located. They can differ in conformation or in bonding."], "states": [{"state": "the path's start", "is": "a minimum", "energy_eV": -0.1, "lengths_Å": {"H146–C134": 3.28, "Ru118–H145": 4.3, "H145–H146": 0.75, "Ru118–C134": 2.2}, "bonded_neighbours_Å": {"Ru118": "O115 2.04, 9 C at 2.11 to 2.26", "C134": "H142 1.09, C135 1.42, C133 1.51, Ru118 2.20", "H145": "H146 0.75", "H146": "H145 0.75"}, "bader_charges_e": {"Ru118": 0.94, "C134": -0.1, "H145": 0.0, "H146": 0.0, "sum over the atoms from the gas": 0.0}, "gap_eV": {"r²SCAN+rVV10": 1.31, "HSE06-D3(BJ)": 2.2}, "dipole_e_Å": 0.99}, {"state": "saddle 1", "is": "a saddle", "energy_eV": 0.99, "lengths_Å": {"H146–C134": 3.64, "Ru118–H145": 2.77, "H145–H146": 0.75, "Ru118–C134": 2.12}, "angles_deg": {"H145–H146–C134": 72, "Ru118–C134–H146": 45, "H146–H145–Ru118": 71, "C134–Ru118–H145": 90}, "imaginary_wavenumber_per_cm": 35, "bonded_neighbours_Å": {"Ru118": "O115 1.97, C124 2.10, C134 2.12, C119 2.13, C121 2.15, C120 2.18, C123 2.29, C122 2.33", "C134": "H142 1.10, C135 1.48, C133 1.53, Ru118 2.12", "H145": "H146 0.75", "H146": "H145 0.75"}, "bader_charges_e": {"Ru118": 0.99, "C134": -0.14, "H145": -0.01, "H146": 0.01}, "gap_eV": {"r²SCAN+rVV10": 1.27, "HSE06-D3(BJ)": 2.07}, "dipole_e_Å": 0.92, "other_bonds_since_the_reactants": "Ru118–C135 and Ru118–C136 parted"}, {"state": "intermediate 1", "is": "a minimum", "energy_eV": 0.59, "lengths_Å": {"H146–C134": 2.96, "Ru118–H145": 1.73, "H145–H146": 0.86, "Ru118–C134": 2.18}, "other_bonds_since_the_reactants": "Ru118–H146 formed, and Ru118–C135 and Ru118–C136 parted"}, {"state": "intermediate 2", "is": "a minimum", "energy_eV": 0.67, "lengths_Å": {"H146–C134": 2.32, "Ru118–H145": 1.72, "H145–H146": 0.87, "Ru118–C134": 2.19}, "other_bonds_since_the_reactants": "Ru118–H146 formed, and Ru118–C135 and Ru118–C136 parted"}, {"state": "saddle 2", "is": "a saddle", "energy_eV": 0.94, "lengths_Å": {"H146–C134": 1.59, "Ru118–H145": 1.64, "H145–H146": 1.11, "Ru118–C134": 2.32}, "angles_deg": {"H145–H146–C134": 163, "Ru118–C134–H146": 44, "H146–H145–Ru118": 70, "C134–Ru118–H145": 83}, "imaginary_wavenumber_per_cm": 817, "bonded_neighbours_Å": {"Ru118": "H146 1.62, H145 1.64, O115 2.03, C121 2.17, C120 2.20, C119 2.21, C122 2.26, C123 2.27, C124 2.27, C134 2.32", "C134": "H142 1.09, C135 1.48, C133 1.54, Ru118 2.32", "H145": "Ru118 1.64", "H146": "Ru118 1.62"}, "bader_charges_e": {"Ru118": 0.89, "C134": -0.13, "H145": -0.1, "H146": 0.1}, "gap_eV": {"r²SCAN+rVV10": 1.19, "HSE06-D3(BJ)": 2.09}, "dipole_e_Å": 0.92, "other_bonds_since_the_reactants": "Ru118–C135 and Ru118–C136 parted"}, {"state": "the path's end", "is": "a minimum", "energy_eV": 0.44, "lengths_Å": {"H146–C134": 1.14, "Ru118–H145": 1.61, "H145–H146": 1.99, "Ru118–C134": 2.84}, "bonded_neighbours_Å": {"Ru118": "H145 1.61, H146 1.88, O115 2.01, C122 2.14, C121 2.15, C119 2.20, C120 2.20, C123 2.20, C124 2.30", "C134": "H142 1.09, H146 1.14, C135 1.49, C133 1.53", "H145": "Ru118 1.61", "H146": "C134 1.14, Ru118 1.88"}, "bader_charges_e": {"Ru118": 0.89, "C134": 0.04, "H145": -0.19, "H146": -0.07}, "gap_eV": {"r²SCAN+rVV10": 1.35, "HSE06-D3(BJ)": 2.36}, "dipole_e_Å": 0.98, "other_bonds_since_the_reactants": "Ru118–H146 formed, and Ru118–C135 and Ru118–C136 parted"}, {"state": "the surface after the step", "is": "a minimum", "lengths_Å": {"Ru118–H145": 1.61}, "bonded_neighbours_Å": {"Ru118": "H145 1.61, O115 1.96, C122 2.11, C119 2.11, C121 2.16, C120 2.17, C124 2.33, C123 2.33", "H145": "Ru118 1.61"}, "bader_charges_e": {"Ru118": 0.91, "H145": -0.21}, "gap_eV": {"r²SCAN+rVV10": 1.35, "HSE06-D3(BJ)": 2.5}, "band_edges_from_the_vacuum_eV": {"r²SCAN+rVV10": {"highest_filled": -5.34, "lowest_empty": -3.98}, "HSE06-D3(BJ)": {"highest_filled": -6.01, "lowest_empty": -3.51}}, "dipole_e_Å": 0.8}, {"state": "the leaving gas", "is": "a molecule of C₆H₁₀", "lengths_Å": {"H146–C134": 1.09}, "bonded_neighbours_Å": {"C134": "H146 1.09, H142 1.10, C135 1.50, C133 1.53", "H146": "C134 1.09"}, "bader_charges_e": {"C134": 0.06, "H146": -0.01}, "homo_lumo_gap_eV": {"r²SCAN+rVV10": 5.68, "HSE06-D3(BJ)": 5.97}}], "vibrations_at_its_top": {"method": "r²SCAN+rVV10, harmonic, with imaginary wavenumbers written as negative", "moving_atoms": "C6H12Ru", "zero_point_energy_less_the_reactants_eV": 0.02, "wavenumbers_per_cm": [4303, 3153, 3108, 3062, 3052, 3047, 3040, 3013, 3007, 2991, 2939, 1640, 1481, 1477, 1462, 1408, 1359, 1349, 1346, 1325, 1279, 1235, 1216, 1189, 1145, 1094, 1081, 1054, 1007, 1002, 982, 931, 887, 862, 860, 835, 753, 723, 600, 534, 452, 378, 325, 308, 301, 281, 245, 229, 184, 177, 166, 152, 109, 101, 68, 50, -98]}, "positions_Å": {"saddle 1": "H116 -1.30 7.95 18.35; Ru118 -2.00 10.69 17.70; C131 1.43 7.88 18.71; C132 0.30 7.60 19.71; C133 -0.96 8.36 19.31; C134 -0.73 9.87 19.18; C135 0.66 10.24 18.83; C136 1.64 9.36 18.57; H137 2.36 7.40 19.02; H138 1.18 7.42 17.74; H139 0.09 6.53 19.76; H140 0.63 7.92 20.70; H141 -1.77 8.17 20.03; H142 -1.02 10.40 20.10; H143 0.90 11.30 18.80; H144 2.64 9.72 18.38; H145 -3.68 8.50 17.95; H146 -3.52 8.60 17.23", "the surface after the step": "Ru118 3.89 22.01 16.98; H145 2.81 20.98 16.38"}}, {"sort": "scission of its H–H bond across the fragment's bond to the face", "equation": "Ru(C₆H₆)(chd·H)* + H₂ → RuH(C₆H₆)(chd·H)* + H*, with that H on an atom that held the fragment, and then RuC₁₂H₁₆ leaves to the gas", "reacting_bonds": {"where_the_path's_search_began": "with its hydrogen going to an O atom bonded to one Ru and one Ti", "bonds_to_form": ["H146–O115", "Ru118–H145"], "bonds_to_break": ["H145–H146"], "bonds_free_to_break_or_stay": ["Ru118–O115"]}, "outcome": "One saddle was found on the path. DFT relaxed another start at this site to a minimum with the by-product still adsorbed, and that gives the products on the surface. No way to it was joined. The by-product was then taken away and the rest relaxed by DFT, with no saddle for its leaving searched for.", "doubts": ["Some of these results are doubtful; see the notes after them."], "values": [{"quantity": "barrier, from the bound molecule to the highest saddle", "eV": {"r²SCAN+rVV10": 1.19, "HSE06-D3(BJ)": 1.12, "optB88-vdW": 1.19, "rev-vdW-DF2": 1.19}, "agreement": "The slab's 4 methods with dispersion span 0.07 eV, or 6% of r²SCAN+rVV10's value."}, {"quantity": "energy of the highest saddle, from the reactants apart", "eV": {"r²SCAN+rVV10": 1.1, "HSE06-D3(BJ)": 1.0, "optB88-vdW": 1.06, "rev-vdW-DF2": 1.09}, "agreement": "The slab's 4 methods with dispersion agree on the sign, and span 0.10 eV, or 9% of r²SCAN+rVV10's value."}, {"quantity": "reaction energy with all the products on the surface, from the reactants apart", "eV": {"r²SCAN+rVV10": -0.1, "HSE06-D3(BJ)": -0.24, "optB88-vdW": -0.02, "rev-vdW-DF2": -0.05}, "agreement": "The slab's 4 methods with dispersion agree on the sign, and span 0.22 eV, or 220% of r²SCAN+rVV10's value."}, {"quantity": "reaction energy with the by-product in the gas, from the reactants apart", "eV": {"r²SCAN+rVV10": 1.22, "HSE06-D3(BJ)": 1.29, "optB88-vdW": 1.5, "rev-vdW-DF2": 1.11}, "agreement": "The slab's 4 methods with dispersion agree on the sign, and span 0.39 eV, or 32% of r²SCAN+rVV10's value."}, {"quantity": "desorption energy of the by-product, which includes the surface's relaxation afterwards, with no barrier searched for", "eV": {"r²SCAN+rVV10": 1.32, "HSE06-D3(BJ)": 1.53, "optB88-vdW": 1.52, "rev-vdW-DF2": 1.16}, "agreement": "The slab's 4 methods with dispersion agree on the sign, and span 0.37 eV, or 28% of r²SCAN+rVV10's value."}], "states": [{"state": "the saddle", "is": "a saddle", "energy_eV": 1.1, "lengths_Å": {"H146–O115": 2.0, "Ru118–H145": 2.36, "H145–H146": 0.76, "Ru118–O115": 2.88}, "angles_deg": {"H145–H146–O115": 158, "Ru118–O115–H146": 55, "H146–H145–Ru118": 84, "O115–Ru118–H145": 62}, "imaginary_wavenumber_per_cm": 301, "bonded_neighbours_Å": {"O115": "Ti100 1.67", "Ru118": "9 C at 2.10 to 2.28", "H145": "H146 0.76", "H146": "H145 0.76"}, "bader_charges_e": {"O115": -1.01, "Ru118": 0.84, "H145": -0.08, "H146": 0.08, "sum over the atoms from the gas": 0.01}, "gap_eV": {"r²SCAN+rVV10": 1.8, "HSE06-D3(BJ)": 2.74}, "dipole_e_Å": 1.16}, {"state": "the products together on the surface", "bonded_neighbours_Å": {"O115": "H146 0.97, Ti100 1.79", "Ru118": "H145 1.62, 9 C at 2.10 to 2.27", "H145": "Ru118 1.62", "H146": "O115 0.97"}, "bader_charges_e": {"O115": -1.16, "Ru118": 0.65, "H145": -0.25, "H146": 0.61}, "gap_eV": {"r²SCAN+rVV10": 1.12, "HSE06-D3(BJ)": 2.12}, "dipole_e_Å": 0.75}, {"state": "the product without its by-product", "bonded_neighbours_Å": {"O115": "H146 0.96, Ti100 1.81", "H146": "O115 0.96"}, "bader_charges_e": {"O115": -1.13, "H146": 0.6}, "gap_eV": {"r²SCAN+rVV10": 3.22, "HSE06-D3(BJ)": 4.4}, "dipole_e_Å": 0.31}], "notes_on_the_results": {"doubts": ["Its by-product was taken away and the rest relaxed. A short scan of any bond that held it met nothing harder than the reaction itself, but no saddle was searched for, so the rate is an upper limit."]}}], "other_sorts_that_were_searched": [{"sort": "displacement of the fragment's C₆H₆", "equation": "Ru(C₆H₆)(chd·H)* + H₂ → Ru(chd·H)(H₂)* + C₆H₆", "outcome": "The potential ranked it behind those above, so DFT didn't follow it."}], "rates": {"about": "Rates are by transition-state theory, from each named method's energies on r²SCAN+rVV10's structures, with a value for each temperature. The spread is the range of the methods' logarithms. rev-vdW-DF2 and optB88-vdW are close kin, so their agreement shows little. Gases are ideal, with their translation, rigid rotation, symmetry number and spin. Calculated vibrations are r²SCAN+rVV10's harmonic ones, of the whole molecule and of the surface's light atoms that it engages. A small imaginary one counts as real, and any under 50 cm⁻¹ is raised to that. Estimated vibrations come from a rule of ours, which turns a gas's rigid motions into soft vibrations and is fitted to calculated ones, so their prefactors are only typical ones. On 919 calculated states, most of them outside that fit, it misses the free energy's thermal part by 12% on average (about 13-fold in a rate at 280 °C), and by far more with bulky ligands, so it's shifted to match a like calculated state where there is one. Where H₂ meets a precursor's fragment, the estimate for a top or an added product is instead the median of the like calculated ones, which misses those by 7% on average. Every site is taken to cover 0.2 nm², to match the calculated one, to ignore its neighbours and to trap each molecule that strikes it while it's empty. Desorption follows from that by detailed balance. “At once” marks a constant over kT/h, about 10¹³ s⁻¹, where this theory fails and no spread is given. A reaction's rate is how fast an unreacted site is converted for good, if that were its only reaction. A product can fall back until its by-product leaves, or until a further step uses it up, which is assumed to take a second. Only the time that a site spends unreacted is counted, so a rate can exceed that step's. The rate includes the wait for a molecule, so it can't exceed the collisions, and methods that all reach that limit may still differ on the barrier. Tunnelling, other conformers and a weakly bound molecule's free gliding are left out, so the spread isn't the whole error. These are single steps on an ideal face, and not rates of growth.", "celsius": [150, 250, 350, 450], "gas_pressure_Pa": 10, "log10_collisions_with_a_site_per_second": [5.3, 5.2, 5.2, 5.1], "the_whole_molecule": {"vibrations": "calculated", "entropy_of_adsorption_J_per_mol_K_at_250_C_and_1_bar": -75, "desorption": {"log10_prefactor_per_second_at_250_C": 12.9, "arrhenius_activation_energy_eV_at_250_C": {"r²SCAN+rVV10": 0.01, "optB88-vdW": 0.04, "HSE06-D3(BJ)": 0.03}, "log10_rate_constant_per_second": {"r²SCAN+rVV10": [12.9, 12.9, 12.9, 12.9], "rev-vdW-DF2": [12.9, 12.9, 12.9, 12.9], "optB88-vdW": [12.5, 12.6, 12.6, 12.6], "HSE06-D3(BJ)": [12.6, 12.6, 12.7, 12.7], "spread": [0.4, 0.3, 0.3, 0.3]}}, "log10_share_of_sites_taken_if_it_did_not_react": {"r²SCAN+rVV10": [-7.6, -7.7, -7.7, -7.7], "rev-vdW-DF2": [-7.7, -7.7, -7.7, -7.8], "optB88-vdW": [-7.2, -7.4, -7.5, -7.5], "HSE06-D3(BJ)": [-7.3, -7.4, -7.5, -7.5], "spread": [0.5, 0.3, 0.2, 0.3]}}, "reactions": [{"equation": "Ru(C₆H₆)(chd·H)* + H₂ → RuH(C₆H₆)* + chd·H₂", "vibrations": "calculated", "over_its_transition_state_from_the_bound_molecule": {"log10_prefactor_per_second_at_250_C": 13.0, "arrhenius_activation_energy_eV_at_250_C": {"r²SCAN+rVV10": 1.08, "rev-vdW-DF2": 1.1, "optB88-vdW": 1.07, "HSE06-D3(BJ)": 1.07}, "log10_rate_constant_per_second": {"r²SCAN+rVV10": [0.2, 2.6, 4.3, 5.5], "rev-vdW-DF2": [-0.1, 2.4, 4.1, 5.4], "optB88-vdW": [0.3, 2.7, 4.4, 5.6], "HSE06-D3(BJ)": [0.3, 2.7, 4.4, 5.6], "spread": [0.4, 0.3, 0.3, 0.2]}}, "log10_reverse_rate_constant_per_second": {"r²SCAN+rVV10": [8.1, 9.2, 10.0, 10.5], "rev-vdW-DF2": [8.4, 9.4, 10.2, 10.7], "optB88-vdW": [8.1, 9.2, 10.0, 10.5], "HSE06-D3(BJ)": [6.0, 7.5, 8.5, 9.3], "spread": [2.4, 1.9, 1.7, 1.4]}, "desorption_of_its_by_product": {"log10_prefactor_per_second_at_250_C": 16.6, "arrhenius_activation_energy_eV_at_250_C": {"r²SCAN+rVV10": 0.54, "rev-vdW-DF2": 0.45, "optB88-vdW": 0.62, "HSE06-D3(BJ)": 0.62}, "log10_rate_constant_per_second": {"r²SCAN+rVV10": [10.1, 11.4, 12.2, 12.8], "rev-vdW-DF2": [11.2, 12.2, 12.9, "at once"], "optB88-vdW": [9.2, 10.6, 11.6, 12.2], "HSE06-D3(BJ)": [9.2, 10.6, 11.6, 12.2], "spread": [2.0, 1.6, 1.3, null]}}, "log10_chance_that_a_colliding_molecule_reacts_before_it_leaves": {"r²SCAN+rVV10": [-12.7, -10.3, -8.6, -7.4], "rev-vdW-DF2": [-13.0, -10.5, -8.8, -7.5], "optB88-vdW": [-12.2, -9.9, -8.3, -7.1], "HSE06-D3(BJ)": [-12.2, -9.9, -8.3, -7.1], "spread": [0.8, 0.6, 0.5, 0.4]}, "log10_rate_per_site_per_second_if_it_were_the_only_reaction": {"r²SCAN+rVV10": [-7.4, -5.0, -3.4, -2.2], "rev-vdW-DF2": [-7.7, -5.3, -3.6, -2.4], "optB88-vdW": [-7.0, -4.7, -3.1, -1.9], "HSE06-D3(BJ)": [-7.0, -4.7, -3.1, -2.0], "spread": [0.7, 0.6, 0.5, 0.5]}}, {"equation": "Ru(C₆H₆)(chd·H)* + H₂ → RuH(C₆H₆)(chd·H)* + H*, with that H on an atom that held the fragment, and then RuC₁₂H₁₆ leaves to the gas", "vibrations": "calculated and estimated", "over_its_transition_state_from_the_bound_molecule": {"log10_prefactor_per_second_at_250_C": 11.8, "log10_rate_constant_per_second": {"r²SCAN+rVV10": [-2.4, 0.4, 2.2, 3.5], "rev-vdW-DF2": [-2.3, 0.4, 2.2, 3.6], "optB88-vdW": [-2.3, 0.4, 2.2, 3.5], "HSE06-D3(BJ)": [-1.5, 1.1, 2.8, 4.0], "spread": [0.9, 0.7, 0.6, 0.5]}}, "log10_rate_per_site_per_second_if_it_were_the_only_reaction": {"r²SCAN+rVV10": [-10.0, -7.3, -5.5, -4.2], "rev-vdW-DF2": [-9.9, -7.3, -5.5, -4.2], "optB88-vdW": [-9.8, -7.0, -5.3, -4.0], "HSE06-D3(BJ)": [-8.8, -6.4, -4.7, -3.5], "spread": [1.2, 0.9, 0.8, 0.7]}}]}, "notes_on_the_results": {"doubts": ["This is one patch of 1.5 nm² of one glass, whose sites differ from each other and from other patches'. It has a hollow about 5 Å deep. In r²SCAN+rVV10 its three water molecules gain 1.35, 1.05 and 0.44 eV in turn, so the last is too weakly bound to stay even in moist air, and the second would probably desorb in a hot, dry reactor.", "The fragment is taken as given. By r²SCAN+rVV10 at 250 °C and 10 Pa it forms at 10^3.6 s⁻¹ for each site, and falls back at 10^6.5 s⁻¹."]}, "run_times": ["r²SCAN+rVV10 relaxation, with the learned potential PET-MAD choosing the steps, 12 runs (117 to 146 atoms): 88 to 750 s each on 16 vCPUs (AMD EPYC, Intel Xeon).", "r²SCAN+rVV10 single point, with a search for lower electronic states, 21 runs (117 to 146 atoms): 121 to 1,481 s each on 16 vCPUs (AMD EPYC, Intel Xeon).", "r²SCAN+rVV10 relaxation of a molecule in the DFT code, with the learned potential PET-MAD choosing the steps, 2 runs (2 to 16 atoms): 13 to 44 s each on 8 vCPUs (AMD EPYC, Intel Xeon).", "r²SCAN+rVV10 single point of a molecule in the DFT code, with a search for lower electronic states, 2 runs (2 to 16 atoms): 18 to 51 s each on 8 vCPUs (AMD EPYC, Intel Xeon).", "search for the step's paths with the learned potential PET-MAD and D3(BJ), 3 runs (146 atoms): 1,629 to 7,945 s each on 16 vCPUs (AMD EPYC, Intel Xeon).", "first guesses at the step's saddles with the learned potential PET-MAD and D3(BJ), 3 runs (146 atoms): 399 to 444 s each on 16 vCPUs (Intel Xeon).", "searches for saddles and their ends with a learned potential, and not DFT, 8 runs (146 atoms): 4 to 499 s each on one shared H100.", "turning groups about their bonds, with no energies, 2 runs: 3 s each on 4 vCPUs (AMD EPYC).", "checks of the proposed structures with the learned potential PET-MAD and D3(BJ), 2 runs (146 atoms): 560 to 793 s each on 8 vCPUs (AMD EPYC, Intel Xeon).", "r²SCAN+rVV10 search for saddles and their ends in the DFT code, with the learned potential PET-MAD choosing the steps, 2 runs (146 atoms): 1,533 to 7,081 s each on 32 vCPUs (AMD EPYC, Intel Xeon).", "r²SCAN+rVV10 search for saddles and their ends in the DFT code, with the learned potential PET-MAD choosing the steps, 2 runs (146 atoms): 2,715 to 4,101 s each on 16 vCPUs (Intel Xeon).", "anneals by molecular dynamics, and relaxations with a learned potential, and not DFT, 2 runs (130 to 146 atoms): 64 to 70 s each on one shared H100.", "rev-vdW-DF2 single point of a molecule in the DFT code, with a search for lower electronic states, 2 runs (2 to 16 atoms): 10 to 90 s each on 8 vCPUs (AMD EPYC, Intel Xeon).", "optB88-vdW single point of a molecule in the DFT code, with a search for lower electronic states, 2 runs (2 to 16 atoms): 10 to 85 s each on 8 vCPUs (AMD EPYC, Intel Xeon).", "HSE06-D3(BJ) single point of a molecule in the DFT code, with a search for lower electronic states, 2 runs (2 to 16 atoms): 9 to 112 s each on 8 vCPUs (AMD EPYC, Intel Xeon).", "rev-vdW-DF2 single point, with a search for lower electronic states, 3 runs (117 to 146 atoms): 114 to 207 s each on 16 vCPUs (AMD EPYC, Intel Xeon).", "optB88-vdW single point, with a search for lower electronic states, 3 runs (117 to 146 atoms): 92 to 177 s each on 16 vCPUs (Intel Xeon).", "HSE06-D3(BJ) single point, with a search for lower electronic states, 3 runs (117 to 146 atoms): 489 to 1,370 s each on 16 vCPUs (AMD EPYC, Intel Xeon).", "rev-vdW-DF2 single points on 5 structures in the DFT code, with a search for lower electronic states (146 atoms): 732 s on 16 vCPUs (Intel Xeon).", "optB88-vdW single points on 5 structures in the DFT code, with a search for lower electronic states (146 atoms): 726 s on 16 vCPUs (Intel Xeon).", "HSE06-D3(BJ) single points on 5 structures in the DFT code, with a search for lower electronic states (146 atoms): 5,739 s on 16 vCPUs (Intel Xeon).", "rev-vdW-DF2 single points on 3 structures in the DFT code, with a search for lower electronic states (146 atoms): 576 s on 16 vCPUs (Intel Xeon).", "optB88-vdW single points on 3 structures in the DFT code, with a search for lower electronic states (146 atoms): 854 s on 16 vCPUs (Intel Xeon).", "HSE06-D3(BJ) single points on 3 structures in the DFT code, with a search for lower electronic states (146 atoms): 5,800 s on 16 vCPUs (Intel Xeon).", "r²SCAN+rVV10 force constants by finite differences in the DFT code, 17 runs (29 to 146 atoms): 198 to 3,129 s each on 16 vCPUs (AMD EPYC, Intel Xeon).", "r²SCAN+rVV10 force constants by finite differences in the DFT code, 2 runs (2 to 16 atoms): 25 to 514 s each on 8 vCPUs (AMD EPYC).", "r²SCAN+rVV10 relaxation of a molecule in the DFT code, with the learned potential PET-MAD choosing the steps (29 atoms): 97 s on 16 vCPUs (Intel Xeon).", "r²SCAN+rVV10 single point of a molecule in the DFT code, with a search for lower electronic states (29 atoms): 63 s on 16 vCPUs (Intel Xeon).", "ωB97M-V single point, with a search for lower electronic states (117 atoms): 1,645 s on 16 vCPUs (Intel Xeon).", "rev-vdW-DF2 single point of a molecule in the DFT code, with a search for lower electronic states (29 atoms): 58 s on 16 vCPUs (AMD EPYC).", "optB88-vdW single point of a molecule in the DFT code, with a search for lower electronic states (29 atoms): 36 s on 16 vCPUs (Intel Xeon).", "HSE06-D3(BJ) single point of a molecule in the DFT code, with a search for lower electronic states (29 atoms): 66 s on 16 vCPUs (Intel Xeon).", "ωB97M-V single point of a molecule in the DFT code, with a search for lower electronic states (29 atoms): 418 s on 16 vCPUs (Intel Xeon)."]}